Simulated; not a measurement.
{"material": "amorphous SiO₂/largely crystalline HfO₂ with an oxide layer of 50% Ra and 50% Th", "family": "dipole layers between amorphous silica and largely crystalline hafnia", "design": {"dopant": "Ra", "codopant": "Th", "share": 50}, "added_cations_1e14_per_cm2": {"Ra": 3.63, "Th": 3.63}, "method": "Learned potentials made this structure. NEP89 quenched the two films, and PET-MAD relaxed them, and then, with every mass set to 25 u, melted the middle of the stack at 5000 K, held it at 3200 K for 4.5 ps, cooled it to 1400 K in 9 ps and then to 100 K, and relaxed it. r²SCAN at 500 eV (PAW, Γ point, dipole correction) then relaxed it for up to 12 steps, towards 0.12 eV/Å. Atoms tagged 0 stayed where the potentials put them, and those tagged 2 moved as one body. The undoped stacks' and crystalline oxides' values were calculated beforehand in the DFT code, with the same PAW files. A threshold shift is the vacuum step of a blank, which is the same stack with a layer of HfO₂, less this stack's.", "check_against_measurements": "This method missed its check: for six elements, differences between mean shifts were 0.32 V off, where 0.25 was allowed and predicting no change gives 0.44. That supports a large change's direction, and not its size. The other quantities are unchecked. No measured shift was compared for Ra. No measured shift was compared for Th.", "limits": "There is no silicon channel, gate metal or fixed charge, and the layer was put at the interface by hand. The potentials have no explicit long-range electrostatics. PET-MAD's energies favour large dipoles more than r²SCAN's do, so it probably exaggerates differences between layers. The slab's free faces can set its gap. The melt's height is fixed by an assumed volume for each oxide, which the added thickness mostly repeats.", "note": "This is one small glass. Its step scatters from glass to glass by 0.6 to 1.2 V, depending on the layer, so only the mean of many is a prediction. A state's shares are as the DFT code divides it among the atoms, and another division would give other shares.", "zero_of_the_shifts": "The blank only adds HfO₂ to HfO₂, which should shift nothing, yet its vacuum step lies 0.26 ± 0.05 V from that of the stack with no layer, for an unknown cause. So the zero of these shifts is unsure by about that much, and those from the blank were mostly more negative than the measured ones.", "threshold_shift_of_all_cells_V": {"mean": -0.759, "standard_error": 0.076, "cells": 128, "mean_from_the_stack_with_no_layer": -0.494}, "r2SCAN": {"vacuum_step_hafnia_less_silica_eV": -1.366, "slab_gap_eV": 3.886, "highest_filled_state_shares": {"O": 0.92, "Si": 0.01, "Hf": 0.03, "Th": 0.03, "Ra": 0.02}, "lowest_empty_state_shares": {"O": 0.41, "Si": 0.0, "Hf": 0.58, "Th": 0.0, "Ra": 0.0}, "threshold_shift_V": 0.1, "largest_force_left_eV_per_angstrom": 0.232, "dopants": {"Ra": {"effective_coordination_number": 5.75, "oxygen_bond_angstrom": 2.75, "share_of_its_oxygens_on_Si": 0.32, "share_of_its_oxygens_on_Hf": 0.63}, "Th": {"effective_coordination_number": 5.93, "oxygen_bond_angstrom": 2.354, "share_of_its_oxygens_on_Si": 0.39, "share_of_its_oxygens_on_Hf": 0.56}}, "Si_O_Si_bridges": 44, "oxygens_on_one_Si": 9, "O_O_bonds": 0}, "structure_from_the_learned_potentials": {"cell_angstrom": [10.5, 10.5, 30.0], "elements": "O O Si O O O O O O Si Si O Si Si Si O O O Si O O O Si O O O Si Si O O Si O O O Si O Si O O Si O O O O O Si O Si O Si Si O O Si Si Si O O O O O Si O O O O Si Si O O O O Hf O O Hf Hf O O Hf O O O Hf O O O O O O O O O Hf O O O Hf Hf O O Hf O Hf O O Hf O Hf O Hf O O O Hf O Hf Hf O O O O O Hf Hf O Hf Hf Hf Hf O O O O O O Hf O O O O Hf O O O Th O O O O Ra O O O O O Th O Ra O Ra Th Th Ra", "tags": "01111011100000101111101111100001011011100010001001100011011011101101010121122121111122211211222211222111122221212111122222112112111111221122222211111111111111111111", "positions_angstrom": [[4.499, 5.243, 8.073], [1.972, 3.642, 12.778], [5.743, 4.156, 11.431], [6.092, 8.679, 13.961], [2.846, 8.891, 11.958], [5.368, 9.921, 7.903], [5.642, 8.628, 16.67], [9.542, 0.182, 10.507], [8.481, 6.028, 11.241], [0.792, 3.009, 8.724], [7.914, 2.068, 6.449], [8.447, 5.785, 8.583], [2.76, 0.124, 5.709], [0.438, 2.083, 5.939], [7.596, 5.686, 9.958], [2.792, 8.955, 5.296], [1.056, 7.118, 12.664], [8.027, 9.132, 12.089], [10.054, 6.484, 11.822], [6.224, 6.554, 9.678], [1.87, 8.828, 14.336], [0.823, 3.657, 5.554], [3.9, 8.551, 10.801], [6.103, 0.889, 9.905], [7.22, 0.07, 15.558], [7.941, 1.977, 11.424], [1.531, 3.562, 14.372], [3.788, 9.513, 8.097], [1.086, 4.467, 8.005], [6.609, 2.054, 5.444], [2.963, 7.455, 6.126], [3.717, 7.119, 10.078], [4.731, 3.863, 5.819], [5.382, 2.619, 11.722], [4.709, 5.946, 9.546], [4.02, 1.155, 5.29], [0.995, 3.639, 11.488], [9.995, 7.912, 10.885], [5.389, 8.564, 11.487], [8.201, 5.135, 7.126], [9.337, 1.757, 5.696], [6.716, 5.608, 6.557], [1.702, 3.109, 10.085], [8.079, 3.522, 7.153], [2.84, 0.066, 7.328], [6.01, 0.874, 8.319], [4.462, 4.842, 10.721], [5.057, 2.26, 5.977], [9.622, 5.495, 6.355], [9.412, 1.805, 10.742], [6.412, 1.454, 11.369], [3.342, 8.028, 7.604], [1.396, 0.926, 5.249], [5.08, 5.308, 6.544], [1.489, 8.686, 12.803], [6.637, 9.055, 15.466], [7.493, 1.018, 7.64], [0.214, 9.68, 12.546], [6.152, 4.827, 12.837], [1.676, 6.366, 6.143], [1.98, 5.03, 15.01], [6.462, 9.274, 12.473], [9.787, 2.654, 9.403], [4.261, 6.503, 5.746], [3.586, 9.666, 9.69], [9.471, 6.348, 13.415], [0.707, 5.04, 6.493], [9.536, 9.355, 11.458], [0.707, 1.94, 7.521], [0.335, 5.109, 11.287], [5.08, 1.998, 7.59], [6.135, 0.346, 12.501], [9.142, 4.604, 23.212], [2.227, 9.119, 21.19], [2.5, 1.668, 20.628], [3.89, 2.017, 24.318], [7.39, 2.018, 24.32], [4.568, 0.472, 17.653], [5.639, 5.966, 24.693], [0.637, 2.335, 20.808], [8.923, 2.345, 20.982], [5.66, 6.574, 20.794], [10.382, 8.768, 16.364], [8.209, 0.75, 20.084], [0.386, 8.74, 22.936], [9.143, 3.162, 24.742], [3.89, 8.74, 22.933], [3.06, 6.35, 20.126], [4.199, 3.195, 19.208], [3.894, 6.018, 22.734], [7.784, 10.268, 18.295], [6.569, 5.499, 15.485], [7.384, 8.738, 22.935], [9.135, 9.852, 23.219], [7.388, 6.02, 22.734], [9.136, 0.718, 24.692], [2.543, 7.395, 16.251], [0.397, 9.092, 20.296], [5.638, 9.856, 23.222], [7.395, 3.49, 22.926], [2.139, 3.159, 24.736], [0.139, 5.468, 19.979], [5.758, 9.084, 21.088], [4.726, 5.135, 19.64], [9.835, 7.331, 20.316], [0.391, 6.02, 22.733], [5.643, 4.606, 23.211], [5.639, 0.721, 24.699], [0.387, 7.263, 24.322], [9.246, 5.528, 16.04], [3.889, 7.264, 24.322], [0.299, 3.218, 19.047], [9.134, 8.408, 24.747], [5.742, 3.811, 21.067], [8.928, 10.072, 16.64], [4.101, 8.487, 19.046], [7.408, 7.715, 20.942], [0.389, 2.017, 24.316], [2.138, 5.964, 24.689], [3.893, 3.488, 22.924], [2.138, 0.717, 24.689], [0.386, 0.769, 22.733], [8.748, 9.515, 21.071], [7.745, 3.867, 20.017], [7.385, 7.264, 24.323], [7.942, 2.429, 18.6], [2.619, 7.171, 18.17], [2.138, 9.851, 23.217], [5.648, 9.692, 18.572], [3.986, 7.904, 20.981], [4.054, 5.636, 17.805], [10.357, 0.513, 19.809], [1.07, 5.848, 18.187], [5.964, 0.945, 20.053], [3.896, 0.769, 22.735], [2.138, 8.407, 24.745], [4.445, 2.068, 20.808], [8.942, 5.004, 18.679], [7.386, 0.77, 22.736], [0.391, 3.489, 22.922], [5.636, 8.411, 24.751], [2.142, 4.603, 23.211], [9.139, 5.966, 24.691], [5.641, 3.164, 24.737], [2.342, 2.414, 15.174], [7.498, 6.408, 17.292], [6.945, 4.216, 10.31], [7.15, 7.895, 19.026], [7.991, 8.212, 15.804], [1.534, 4.301, 20.994], [5.756, 2.495, 16.711], [6.454, 4.82, 18.661], [10.42, 3.523, 14.659], [1.327, 8.674, 18.66], [10.375, 2.49, 11.862], [10.124, 1.108, 16.669], [0.525, 6.936, 15.239], [7.915, 3.049, 15.601], [2.13, 10.372, 16.336], [9.05, 4.871, 21.147], [4.298, 6.312, 14.299], [8.162, 4.638, 14.061], [9.564, 3.265, 17.029], [2.407, 3.637, 17.515]]}, "structure_after_r2SCAN": {"cell_angstrom": [10.5, 10.5, 30.0], "elements": "O O Si O O O O O O Si Si O Si Si Si O O O Si O O O Si O O O Si Si O O Si O O O Si O Si O O Si O O O O O Si O Si O Si Si O O Si Si Si O O O O O Si O O O O Si Si O O O O Hf O O Hf Hf O O Hf O O O Hf O O O O O O O O O Hf O O O Hf Hf O O Hf O Hf O O Hf O Hf O Hf O O O Hf O Hf Hf O O O O O Hf Hf O Hf Hf Hf Hf O O O O O O Hf O O O O Hf O O O Th O O O O Ra O O O O O Th O Ra O Ra Th Th Ra", "tags": "01111011100000101111101111100001011011100010001001100011011011101101010121122121111122211211222211222111122221212111122222112112111111221122222211111111111111111111", "positions_angstrom": [[4.499, 5.243, 8.073], [2.098, 3.542, 12.677], [5.777, 4.082, 11.363], [6.279, 8.584, 13.889], [3.071, 8.823, 12.095], [5.368, 9.921, 7.903], [6.108, 8.337, 16.611], [9.515, 0.101, 10.336], [8.538, 5.826, 11.287], [0.792, 3.009, 8.724], [7.914, 2.068, 6.449], [8.447, 5.785, 8.583], [2.76, 0.124, 5.709], [0.438, 2.083, 5.939], [7.634, 5.594, 9.974], [2.792, 8.955, 5.296], [1.269, 7.004, 12.076], [8.152, 9.097, 12.028], [10.195, 6.39, 11.685], [6.269, 6.484, 9.731], [1.59, 8.559, 14.189], [0.823, 3.657, 5.554], [4.004, 8.544, 10.808], [6.127, 0.868, 9.901], [7.43, -0.069, 15.534], [8.018, 1.937, 11.402], [1.634, 3.543, 14.258], [3.788, 9.513, 8.097], [1.086, 4.467, 8.005], [6.609, 2.054, 5.444], [2.963, 7.455, 6.126], [3.794, 7.113, 10.085], [4.731, 3.863, 5.819], [5.434, 2.554, 11.729], [4.744, 5.91, 9.561], [4.02, 1.155, 5.29], [1.073, 3.48, 11.433], [9.879, 7.759, 10.67], [5.531, 8.571, 11.394], [8.201, 5.135, 7.126], [9.337, 1.757, 5.696], [6.716, 5.608, 6.557], [1.778, 3.006, 10.013], [8.079, 3.522, 7.153], [2.84, 0.066, 7.328], [6.01, 0.874, 8.319], [4.473, 4.766, 10.69], [5.057, 2.26, 5.977], [9.622, 5.495, 6.355], [9.467, 1.706, 10.687], [6.486, 1.411, 11.364], [3.342, 8.028, 7.604], [1.396, 0.926, 5.249], [5.08, 5.308, 6.544], [1.548, 8.502, 12.6], [6.977, 8.888, 15.348], [7.493, 1.018, 7.64], [0.385, 9.554, 12.178], [6.258, 4.792, 12.711], [1.676, 6.366, 6.143], [2.166, 4.967, 14.912], [6.598, 9.236, 12.414], [9.798, 2.66, 9.402], [4.261, 6.503, 5.746], [3.586, 9.639, 9.702], [9.776, 6.377, 13.336], [0.707, 5.04, 6.493], [9.595, 9.239, 11.247], [0.707, 1.94, 7.521], [0.312, 4.891, 11.214], [5.08, 1.998, 7.59], [6.251, 0.304, 12.504], [9.601, 4.276, 23.161], [2.693, 8.869, 21.146], [2.889, 1.385, 20.619], [4.35, 1.689, 24.267], [7.85, 1.69, 24.269], [4.853, 0.141, 17.516], [6.099, 5.638, 24.642], [1.064, 2.157, 20.688], [9.37, 2.119, 20.934], [6.08, 6.306, 20.723], [10.642, 8.588, 16.687], [8.706, 0.503, 20.022], [0.846, 8.412, 22.885], [9.602, 2.833, 24.691], [4.349, 8.411, 22.882], [3.453, 6.115, 20.021], [4.533, 2.972, 19.166], [4.354, 5.69, 22.683], [8.116, 10.086, 18.252], [6.753, 5.636, 15.226], [7.844, 8.41, 22.884], [9.594, 9.524, 23.168], [7.848, 5.691, 22.683], [9.595, 0.39, 24.641], [2.917, 7.402, 16.117], [0.931, 8.896, 20.148], [6.097, 9.528, 23.171], [7.854, 3.161, 22.875], [2.599, 2.831, 24.684], [0.62, 5.226, 19.813], [6.196, 8.817, 21.083], [5.118, 4.875, 19.569], [10.559, 7.105, 20.172], [0.85, 5.692, 22.682], [6.102, 4.278, 23.16], [6.098, 0.393, 24.648], [0.846, 6.935, 24.271], [9.402, 5.494, 16.0], [4.348, 6.936, 24.271], [0.759, 3.051, 18.924], [9.594, 8.079, 24.696], [6.168, 3.558, 21.022], [9.204, 9.896, 16.592], [4.604, 8.213, 19.006], [7.76, 7.487, 20.874], [0.848, 1.688, 24.265], [2.597, 5.636, 24.638], [4.352, 3.16, 22.873], [2.598, 0.389, 24.638], [0.846, 0.441, 22.682], [9.202, 9.231, 20.997], [8.222, 3.671, 19.928], [7.844, 6.935, 24.272], [8.4, 2.207, 18.555], [3.118, 7.017, 17.998], [2.597, 9.523, 23.166], [6.013, 9.522, 18.499], [4.393, 7.632, 20.898], [4.612, 5.536, 17.715], [10.748, 0.304, 19.682], [1.526, 5.721, 17.98], [6.26, 0.676, 19.949], [4.355, 0.441, 22.684], [2.597, 8.078, 24.694], [4.827, 1.833, 20.75], [9.349, 4.822, 18.612], [7.845, 0.441, 22.685], [0.85, 3.161, 22.871], [6.095, 8.082, 24.7], [2.601, 4.275, 23.16], [9.598, 5.638, 24.64], [6.1, 2.835, 24.686], [2.276, 2.336, 15.108], [7.561, 6.251, 17.158], [6.945, 4.114, 10.199], [7.594, 7.674, 18.968], [8.392, 8.118, 15.556], [1.992, 4.044, 20.936], [6.152, 2.226, 16.8], [6.854, 4.54, 18.601], [10.511, 3.6, 14.443], [1.974, 8.598, 18.58], [10.524, 2.258, 11.791], [10.3, 0.984, 16.433], [0.699, 6.822, 15.398], [8.115, 3.159, 15.565], [2.382, 10.21, 16.212], [9.567, 4.63, 21.083], [4.404, 6.353, 14.038], [8.324, 4.698, 13.905], [9.866, 3.147, 16.841], [2.83, 3.487, 17.335]]}, "run_times": ["melt and quench of 2 cells with the learned potential PET-MAD, 64 runs (164 atoms): 2,146 to 8,077 s each on 4 vCPUs (AMD EPYC, Intel Xeon).", "r²SCAN relaxation, 128 runs (164 atoms): 296 to 2,464 s each on 16 vCPUs (AMD EPYC, Intel Xeon).", "HSE06 single point, 4 runs (164 atoms): 992 to 1,272 s each on 16 vCPUs (Intel Xeon)."]}